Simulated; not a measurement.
{"formula": "Cs2PuBr6", "space_group": "Fm-3m", "property": "magnetic ground state among collinear orders", "method": {"name": "r²SCAN+rVV10", "program": "dft", "known_error": "On compounds of Ce, Yb and the actinides in our tests, it told rightly whether a magnet has a net moment or is an antiferromagnet in 29 of 41, and gave moments to 30 of 43 that have no magnetic order."}, "notes": ["The moments are spins alone, and a site's is that within a sphere whose radius is about 0.4 of its atom's shortest bond.", "The values with spin–orbit coupling rest on a further run, with no atom moved and the spins started along c. All the others leave it out. A small change in an actinide's spin doesn't show that the coupling matters little.", "A partly filled 5f shell has several states in r²SCAN, and a calculation can end in one that is up to 0.1 eV per atom above the lowest, with another gap and another ranking of the magnetic orders.", "The moments on plutonium are the spins alone, without the orbital moment, which opposes the spin and is usually as large or larger. The real moments on plutonium, and their order, may be quite different, or they may vanish.", "The fillings of the 5f orbitals in these states weren't compared, so some of the difference between them may not be a coupling of the spins.", "r²SCAN puts the filled 5f levels of plutonium too high and the empty ones too low, so the real gap may be much wider than r²SCAN's, as it was by 1.5 to 2 eV in our tests of three dioxides."], "caution": "Some of these results are doubtful; see the notes after them.", "values": {"magnetic_order": "antiferromagnetic", "kind_of_order_is_decided_in_this_method": true, "net_moment_μB_per_formula_unit": 0.0, "site_moments_μB": {"Pu": [4.19, -4.19], "Br": [0.06, -0.06]}, "with_spin_orbit": {"sizes_of_spin_moments_μB": {"Pu": 3.81}}, "without_it_on_the_same_k_points": {"sizes_of_spin_moments_μB": {"Pu": 4.19}}, "list_of_orders": [{"order": "the ground state's order (spins opposed in half of the Pu–Pu pairs at 7.74 Å)", "energy_meV_per_magnetic_atom": -27}, {"order": "spins opposed in 2/3 of the Pu–Pu pairs at 7.74 Å", "energy_meV_per_magnetic_atom": -4.4}, {"order": "parallel spins", "energy_meV_per_magnetic_atom": 0}]}, "structure": {"cell": {"a": 10.944}, "sites": [["Cs", "8c", 0.25, 0.25, 0.25], ["Pu", "4a", 0, 0, 0], ["Br", "24e", 0.2509, 0, 0]], "relaxed_in": "r²SCAN+rVV10", "starting_structure": "a calculated one from the Alexandria database"}, "ground_state": {"method": "r²SCAN+rVV10", "program": "dft", "energy_above_hull_meV_per_atom": 14}, "notes_on_the_results": {"notes": ["By their coarse meshes of k-points, the list's energies can be several meV off.", "The crystal lies 14 meV per atom above another structure of this formula, one built by analogy with a form of Cs₂PuCl₆, in space group P-3m1.", "Spins are opposed in half of the Pu–Pu pairs at 7.74 Å and in all at 10.94 Å. The spins form alternating (111) layers, 6.3 Å apart. With its spins parallel, the net moment is 4.00 μB per formula unit, which counts the spin outside the spheres too.", "This is the lowest state found from three collinear starts. The list's distances and energies, per Pu, are from rougher runs with fewer k-points, on the structure relaxed from parallel spins. With the two compared states relaxed and with the full k-points, this state lies 30 meV per Pu below parallel spins.", "In its magnetic order, a distortion strains the crystal by up to 0.5%, which is averaged out in the structure that is given."]}}